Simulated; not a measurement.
{"formula": "C7H5Br2NO", "space_group": "P2_12_12_1", "property": "refractive index and optical absorption", "method": {"name": "r²SCAN+rVV10 by independent particles, moved to HSE06's gap, without excitons, local fields, phonons or spin–orbit coupling", "program": "dft", "known_error": "In our tests on three crystals of molecules or rare-gas atoms the refractive index was 6 to 9% too high, partly because their relaxed cells are denser than the measured ones."}, "notes": ["Local fields, which are strong in a molecule or a molecular ion, would lower the index most along its bonds, and can halve the birefringence, though they hardly changed a carbonate's.", "The onsets rest on HSE06's gap, which is too narrow in such crystals, and leave out excitons, which lower a real edge and so take back much of that error, or reverse it. In our two tests, that gap lay 0.3 and 0.4 eV above the measured edge of absorption.", "The remaining notes are on the crystal's structure and ground state.", "In a crystal of molecules, the gap in r²SCAN+rVV10 was typically 35 to 45% narrower than by G₀W₀ in our tests."], "structure": {"cell": {"a": 4.229, "b": 13.588, "c": 14.11}, "sites": [["C", "4a", 0.0336, 0.0818, 0.4553], ["C", "4a", 0.093, 0.9507, 0.567], ["C", "4a", 0.0763, 0.5038, 0.8659], ["C", "4a", 0.1389, 0.6356, 0.979], ["C", "4a", 0.1554, 0.9887, 0.4768], ["C", "4a", 0.1823, 0.8832, 0.3403], ["C", "4a", 0.1912, 0.5964, 0.8895], ["H", "4a", 0.069, 0.5694, 0.591], ["H", "4a", 0.1212, 0.4727, 0.7965], ["H", "4a", 0.1771, 0.3623, 0.337], ["H", "4a", 0.1524, 0.1546, 0.7927], ["H", "4a", 0.2318, 0.7072, 0.998], ["O", "4a", 0.1065, 0.3784, 0.1694], ["N", "4a", 0.1724, 0.0658, 0.909], ["Br", "4a", 0.107, 0.1359, 0.3335], ["Br", "4a", 0.2374, 0.823, 0.5976]], "relaxed_in": "r²SCAN+rVV10", "starting_structure": "a measured one from the Crystallography Open Database"}, "values": {"refractive_index_at_long_wavelengths": 1.81, "electronic_permittivity": 3.27, "refractive_index_at_589_nm": 1.85, "refractive_index_at_589_nm_by_polarisation": {"along a": 1.72, "along b": 1.9, "along c": 1.93}, "birefringence_at_long_wavelengths": 0.189, "birefringence_at_589_nm": 0.214, "abbe_number": 25, "onset_of_direct_absorption_at_1_per_μm_eV": 4.96, "onset_above_band_gap_eV": 0.04, "onset_of_direct_absorption_at_10_per_μm_eV": 5.04, "direct_absorption_at_589_nm_per_μm": 0, "efficiency_of_an_ideal_solar_cell_0.5_μm_thick_by_direct_absorption_percent": 0.0}, "ground_state": {"method": "r²SCAN+rVV10", "program": "dft", "energy_above_hull_meV_per_atom": 292, "magnetic_order": "none"}, "notes_on_the_results": {"notes": ["Every transition is moved up by 0.77 eV, which makes the least direct gap 4.92 eV, as in HSE06. That is also its band gap.", "The transition across r²SCAN+rVV10's least direct gap, at Γ, is weak: its Kane energy 2|p|²/m is 0.01 eV, as a mean over polarisations (0.00 along a, 0.00 along b and 0.04 along c). The first transition at that point whose mean Kane energy is 1 eV or more lies 0.16 eV higher.", "The polarisations' onsets lie close together: their spread, from where one reaches 1 per μm to where all do, is 0.07 eV.", "Up to 12 eV, the mean ε₂, smoothed by 0.1 eV, has 5 peaks, of which the lowest in energy and the most prominent are 6.7 at 5.5 eV, 2.7 at 7.0 eV, 2.1 at 8.9 eV and 3.8 at 10.6 eV."]}, "run_times": {"this_property": ["HSE06 single point with band energies (64 atoms, 6 k-points, bands at 7 k-points): 33 s on 32 vCPUs (Intel Xeon).", "r²SCAN+rVV10 single point with independent-particle optics (64 atoms, 24 k-points, 295 bands, k·p interpolation between the k-points): 54 s on 16 vCPUs (AMD EPYC).", "r²SCAN+rVV10 single point with independent-particle optics (64 atoms, 24 k-points, 1 k-point for the optics, 105 empty bands): 44 s on 16 vCPUs (Intel Xeon).", "Together these used 44 vCPU-minutes."]}}